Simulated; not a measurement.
{"formula": "CsHoW2O8", "space_group": "P-3m1", "property": "refractive index and optical absorption", "method": {"name": "r²SCAN by independent particles, moved to HSE06's gap, without excitons, local fields, phonons or spin–orbit coupling", "program": "our DFT code", "known_error": "We have no test with 4f electrons held in the core, and in our tests on 54 other crystals with direct gaps over 1.2 eV, it missed the refractive index measured below the gap by 3% on average."}, "notes": ["The 4f electrons of Ho are held in the core, so every transition from or to them is missing, and the real crystal can absorb light below these onsets.", "The onsets share the error of HSE06's gap. In our tests on 35 oxides of early transition metals to which it gave over 4 eV, HSE06's gap was always wider than the measured one, mostly an edge of absorption, by 1.0 eV on average.", "The remaining notes are on the crystal's structure and ground state.", "Ho is calculated as trivalent, with its 4f electrons held in the core, so their moment and levels are left out. Its PAW file is pslibrary's, regenerated with an added f projector that was set by agreement with VASP.", "The gap in r²SCAN is usually too narrow, but the 4f levels that are left out, above all Pr's and Tb's, can really lie inside a wide gap, and make the real one narrower still.", "With spin–orbit coupling a gap in r²SCAN is usually too narrow, so it needn't be nearer the real one than the gap without.", "The ground state's values with spin–orbit coupling are our DFT code's without it, plus the changes that VASP finds in r²SCAN, since our DFT code can't add it with our PAW files that hold 4f electrons in the core."], "caution": "Some of these results are doubtful; see the notes after them.", "values": {"refractive_index_at_long_wavelengths": 1.71, "electronic_permittivity": 2.91, "refractive_index_at_589_nm": 1.73, "refractive_index_at_589_nm_by_polarisation": {"across c": 1.72, "along c": 1.76}, "birefringence_at_long_wavelengths": 0.036, "birefringence_at_589_nm": 0.038, "abbe_number": 40, "onset_of_direct_absorption_at_1_per_μm_eV": 6.31, "onset_above_band_gap_eV": 0.1, "onset_of_direct_absorption_at_10_per_μm_eV": 6.53, "direct_absorption_at_589_nm_per_μm": 0, "efficiency_of_an_ideal_solar_cell_0.5_μm_thick_by_direct_absorption_percent": 0.0}, "structure": {"cell": {"a": 6.013, "c": 8.182}, "sites": [["Cs", "1a", 0, 0, 0], ["Ho", "1b", 0, 0, 0.5], ["W", "2d", "1/3", "2/3", 0.266], ["O", "2d", "1/3", "2/3", 0.0536], ["O", "6i", 0.1704, 0.8296, 0.3356]], "relaxed_in": "r²SCAN", "starting_structure": "a calculated one from the Open Quantum Materials Database"}, "ground_state": {"method": "r²SCAN", "program": "our DFT code", "energy_above_hull_meV_per_atom": 14, "magnetic_order_without_4f_moments": "none"}, "notes_on_the_results": {"notes": ["Every transition is moved up by 1.07 eV, which makes the least direct gap 6.31 eV, as in HSE06. The band gap in HSE06 is 6.21 eV, and without phonons nothing is absorbed between the two.", "The transition across r²SCAN's least direct gap, at Γ, is allowed: its Kane energy 2|p|²/m is 1.06 eV, as a mean over polarisations (0.44 across c and 2.3 along c). Several states lie at each end, and the Kane energy is summed over those at one end.", "The polarisations' onsets lie close together: their spread, from where one reaches 1 per μm to where all do, is 0.01 eV.", "Up to 13 eV, the mean ε₂, smoothed by 0.1 eV, has peaks of 4.9 at 7.2 eV, 3.3 at 8.8 eV, 3.9 at 11.1 eV and 2.4 at 12.5 eV.", "Spin–orbit coupling, which is left out, narrows the least direct gap by an estimated 0.12 eV, and may move the onsets by as much.", "The remaining notes are on the crystal's structure and ground state.", "Another structure of this formula, one from the Materials Project in space group C2/c, lies 13 meV per atom below the crystal.", "The ground state's band edges weren't searched for again with spin–orbit coupling, so its gap with that may be too wide."]}, "run_times": {"this_property": ["Our DFT code, HSE06 single point with band energies (12 atoms, 18 k-points, bands at 3 k-points): 41 s on 16 vCPUs (Intel Xeon).", "Our DFT code, r²SCAN single point with independent-particle optics (12 atoms, 100 k-points, 112 bands, k·p interpolation between the k-points): 79 s on 4 vCPUs (Intel Xeon).", "Our DFT code, r²SCAN single point with independent-particle optics (12 atoms, 100 k-points, 1 k-point for the optics, 44 empty bands): 26 s on 4 vCPUs (Intel Xeon).", "Together these used 18 vCPU-minutes."]}}